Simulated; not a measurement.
{"formula": "OsAs2", "space_group": "Pnnm", "property": "an insulator's quasiparticle gap, as photoemission measures it", "method": {"name": "G₀W₀, starting from the crystal as relaxed in r²SCAN", "program": "dft", "settings": {"start": "HSE06"}, "as_run": ["G₀W₀ from HSE06, by the DFT code, on the structure that r²SCAN relaxed in the DFT code, with the screening's full dependence on frequency and without spin–orbit coupling or phonons."], "by_quantity": ["band gap, least direct gap: G₀W₀ from HSE06"], "in_general": "One step of many-body perturbation theory corrects a starting functional's band edges for screened exchange and correlation. Excitons, phonons and spin–orbit coupling, which usually lower absorption edges, are left out. Started from r²SCAN it averaged 0.1 eV above 24 simple solids' measured gaps, and started from HSE06 0.3, scattering by 0.2. From r²SCAN, shallow filled d levels left gaps too narrow, by 1.4 eV in CuCl and 0.5 in ZnO, probably partly because our basis is incomplete. The DFT code calculates the quasiparticle levels. Our own scripts extrapolate them in plane waves and k-points, interpolate the corrections onto the crystal's denser bands, and for heavy atoms may estimate spin–orbit coupling from its effect in r²SCAN."}, "notes": ["G₀W₀ from HSE06, by the DFT code, on the structure that r²SCAN relaxed in the DFT code, with the screening's full dependence on frequency and without spin–orbit coupling or phonons."], "caution": "Some of these results are doubtful; see the notes after them.", "values": {"band_gap_by_G₀W₀_from_HSE06_in_eV": 1.1, "least_direct_gap_by_G₀W₀_from_HSE06_in_eV": 1.39, "excess_of_the_least_direct_gap_over_the_band_gap_by_G₀W₀_from_HSE06_in_eV": 0.29}, "structure": {"cell": {"a": 5.42, "b": 6.208, "c": 3.041}, "sites": [["Os", "2a", 0, 0, 0], ["As", "4g", 0.171, 0.3664, 0]], "relaxed_in": "r²SCAN", "starting_structure": "a measured one from the Crystallography Open Database"}, "notes_on_the_results": {"notes": ["Band gap by G₀W₀: 1.10 eV, indirect, from a point near k = (0, 0.37, 0.19) to a point near k = (0, 0, 0.21). The least direct gap is 1.39 eV, at a point near k = (0.01, 0.25, 0.22). Here k is in the reciprocal axes of the conventional cell.", "In HSE06, G₀W₀'s two edge states lie 1.26 eV apart. With bare exact exchange in place of HSE06's exchange and correlation they would lie 5.9 eV apart, so screening takes back 4.8 eV. The quasiparticles' weights Z are 0.79 at the top and 0.79 at the bottom.", "Convergence: 128 k-points, with the screening and the empty bands cut off at 100 eV, give an unconverged 1.14 eV. Extrapolating the mesh, from 64 and 128 points, changes that by 0.00 eV. Extrapolating the basis, by runs with harder PAW files and cutoffs of up to 400 eV on a coarser mesh, from r²SCAN, and by a remainder that is fitted to higher cutoffs in small cells, changes it by −0.04 eV. An edge lies between the mesh's points, where the correction is interpolated. The numerical error is about ±0.08 eV, mostly from carrying the basis's effect from the coarser mesh to the edge states.", "Spin–orbit coupling narrows r²SCAN's gap by 0.03 eV."], "on_the_method": {"caveats": ["An edge lies between the mesh's points, where the correction is interpolated. The numerical error is about ±0.08 eV, mostly from carrying the basis's effect from the coarser mesh to the edge states."], "uncertainty_of_the_calculation": {"band gap": "0.08 eV"}}}, "run_times": {"this_calculation": ["G₀W₀@HSE06 quasiparticle energies with their ground state (6 atoms, 64 k-points, 278 bands, 100 eV screening cutoff): 37 s on 4 vCPUs (AMD EPYC).", "G₀W₀@HSE06 quasiparticle energies with their ground state (6 atoms, 128 k-points, 278 bands, 100 eV screening cutoff): 37 s on 16 vCPUs (Intel Xeon).", "G₀W₀@r²SCAN quasiparticle energies with their ground state, 3 runs (6 atoms, 6 k-points): from 4 s (278 bands, 100 eV screening cutoff) to 13 s (1,020 bands, 260 eV screening cutoff) on 4 vCPUs (AMD EPYC), summing to 24 s.", "G₀W₀@r²SCAN quasiparticle energies with their ground state (6 atoms, 6 k-points, 1,905 bands, 400 eV screening cutoff): 35 s on 16 vCPUs (Intel Xeon).", "r²SCAN single point with band energies, 2 runs (6 atoms, 224 k-points): 4 s (bands at 5 k-points) and 5 s (bands at 33 k-points) on 4 vCPUs (AMD EPYC).", "r²SCAN+SOC single point with band energies (6 atoms, 144 k-points, with a search for the band edges over many further k-points): 5 s on 16 vCPUs (AMD EPYC).", "Together these used 25 vCPU-minutes."]}}